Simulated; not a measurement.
{"formula": "Mg2Ni2Al3", "space_group": "C2/m", "property": "electric field gradients and quadrupole couplings", "method": {"name": "r²SCAN", "program": "our DFT code", "known_error": "In our tests on 74 crystals, 83 quadrupole couplings of various elements lay typically 10% from the measured ones, and within 25% four times in five, though small ones can be far off."}, "notes": ["The gradients are for atoms at rest. Vzz is the tensor's principal value of largest size. A coupling is the size of eQVzz/h, for the isotope's tabulated quadrupole moment Q (Stone, IAEA, INDC(NDS)-0833, 2021). A site's number counts its element's sites in the structure's order.", "The gradient at Ni is less sure than the known error says. In our repeats of gradients over 0.3 × 10²¹ V/m² that passed our other checks, our DFT code's and VASP's sizes differed by over a quarter at 17 of 48 sites of Ni and 12 of 44 of Ir, against 4% of all others."], "caution": "Some of these results are doubtful; see the notes after them.", "structure": {"cell": {"a": 9.216, "b": 3.909, "c": 6.552, "beta": 113.85}, "sites": [["Mg", "4i", 0.3495, 0, 0.2074], ["Ni", "4i", 0.3725, 0, 0.7992], ["Al", "2a", 0, 0, 0], ["Al", "4i", 0.1398, 0, 0.4463]], "relaxed_in": "r²SCAN", "starting_structure": "a calculated one from the Alexandria database"}, "values": {"sites": {"Mg": {"Vzz_1e21_V_per_m2": -1.67, "asymmetry": 0.32, "isotope": "25Mg", "quadrupole_coupling_size_MHz": 8.05, "highest_NQR_line_MHz": 2.37}, "Ni": {"Vzz_1e21_V_per_m2": -3.37, "asymmetry": 0.24, "isotope": "61Ni", "quadrupole_coupling_size_MHz": 13.2, "highest_NQR_line_MHz": 6.66}, "Al1": {"Vzz_1e21_V_per_m2": 4.92, "asymmetry": 0.69, "Vzz_axis": "at 89° to its shortest bond (to Ni)", "isotope": "27Al", "quadrupole_coupling_size_MHz": 17.4, "highest_NQR_line_MHz": 4.85}, "Al2": {"Vzz_1e21_V_per_m2": 2.4, "asymmetry": 0.66, "Vzz_axis": "at 73° to its shortest bond (to Ni)", "isotope": "27Al", "quadrupole_coupling_size_MHz": 8.51, "highest_NQR_line_MHz": 2.38}}}, "ground_state": {"method": "r²SCAN", "program": "our DFT code", "energy_above_hull_meV_per_atom": 67, "magnetic_order": "none"}, "notes_on_the_results": {"notes": ["By Löwdin's projections, Al1's p orbital along the axis of Vzz holds 0.86 electrons, and the two across it 0.97 each on average; Al2's p orbital along the axis of Vzz holds 0.85 electrons, and the two across it 0.94 each on average. These counts move charge from anions to cations, so they compare only between sites with like neighbours, and to about 0.03 electron. In our tests an imbalance of under 0.2 electron followed the gradient poorly.", "At Mg and Ni, a coarser mesh of k-points may change the gradient by up to a quarter, or by 0.04 × 10²¹ V/m² where it is small."]}, "run_times": {"this_property": ["Our DFT code, r²SCAN single point with electric field gradients, 2 runs (7 atoms): 15 s (1,760 k-points) and 24 s (3,900 k-points) on 16 vCPUs (AMD EPYC).", "Our DFT code, r²SCAN single point (7 atoms, 864 k-points): 9 s on 16 vCPUs (AMD EPYC).", "Together these used 13 vCPU-minutes."]}}